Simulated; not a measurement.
{"formula": "Cu2GeSiAs4", "space_group": "I-4", "property": "relaxed structure and formation energy", "method": {"name": "r²SCAN", "program": "dft", "known_error": "On compounds other than oxides and halides in our tests, it missed measured formation enthalpies by 0.06 eV per atom and volumes by 1.6% on average. Its competing phases and elements may have used any of our builds. Put on one zero, their energies agreed within 0.13 meV per atom in nine of ten, but about one magnetic run in fifty ended in another state."}, "notes": ["A learned potential took the relaxation's first steps, and DFT finished it. No distortion of lower symmetry was looked for, except any that an order of spins or orbitals brings, so the crystal may be unstable against one.", "The hull is built from a list of measured and predicted phases of these elements, in the same method. Most of those were relaxed by a learned potential and then loosely by DFT, which in a few left the potential's cell as it was.", "In our tests the cohesive energies of 22 transition metals missed by 0.4 eV per atom on average, and a compound carries its elements' errors in proportion.", "The states at the Fermi level are averaged over about 0.1 eV.", "A label such as Cu1 counts that element's sites, in the structure's order.", "Our list of phases has no other structure of this formula, so none was compared."], "values": {"formation_energy_eV_per_atom": -0.032, "energy_above_hull_meV_per_atom": 40, "cohesive_energy_eV_per_atom": 3.51, "band_gap_eV": 0.0, "states_at_fermi_level_per_eV_per_atom": 0.52, "unenhanced_sommerfeld_coefficient_mJ_per_K2_per_mol_of_atoms": 1.22, "density_g_per_cm3": 5.26, "volume_Å3_per_atom": 20.8, "magnetic_order": "none", "dimensions_of_bonding": 3, "is_polar": false, "nearest_neighbours_Å": {"Cu–As": 2.35, "Si–As": 2.37, "Ge–As": 2.46}, "neighbours": {"Cu1": "4 As at 2.35 Å [CuAs₄ tetrahedron]", "Cu2": "4 As at 2.35 Å [CuAs₄ tetrahedron]", "Ge": "4 As at 2.46 Å [GeAs₄ tetrahedron]", "Si": "4 As at 2.37 Å [SiAs₄ tetrahedron]", "As": "2 Cu at 2.35 Å, 1 Si at 2.37 Å and 1 Ge at 2.46 Å"}, "shortest_distances_of_other_pairs_Å": {"Cu–Cu": 3.87, "Cu–Ge": 3.87, "Cu–Si": 3.87, "Ge–Si": 3.87}, "lowest_mixture_of_other_formulas": [{"formula": "GeAs2", "space_group": "Pbam", "share_of_atoms": 0.375, "formation_energy_eV_per_atom": -0.064, "structure_is_from": "the Materials Project"}, {"formula": "Cu4Si", "space_group": "P2_13", "share_of_atoms": 0.298, "formation_energy_eV_per_atom": -0.081, "structure_is_from": "our own calculations"}, {"formula": "SiAs2", "space_group": "Pbam", "share_of_atoms": 0.196, "formation_energy_eV_per_atom": -0.113, "structure_is_from": "the Materials Project"}, {"formula": "CuAs10", "space_group": "P-1", "share_of_atoms": 0.131, "formation_energy_eV_per_atom": -0.011, "structure_is_by_analogy": true}], "energy_above_that_mixture_meV_per_atom": 40}, "structure": {"cell": {"a": 5.553, "c": 10.791}, "sites": [["Cu", "2a", 0, 0, 0], ["Cu", "2c", 0, 0.5, 0.25], ["Ge", "2b", 0, 0, 0.5], ["Si", "2d", 0, 0.5, 0.75], ["As", "8g", 0.2402, 0.2431, 0.1282]], "relaxed_in": "r²SCAN", "before_relaxation": {"source": "a calculated one from the Open Quantum Materials Database", "space_group": "I-4", "cell": {"a": 5.622, "c": 10.895}, "sites": [["Cu", "2a", 0, 0, 0], ["Cu", "2c", 0, 0.5, 0.25], ["Ge", "2b", 0, 0, 0.5], ["Si", "2d", 0, 0.5, 0.75], ["As", "8g", 0.2403, 0.2426, 0.1283]]}}, "notes_on_the_results": {"notes": ["Through its 4 As, each Cu shares corners with 4 Cu (Cu–As–Cu 111°), 4 Ge and 4 Si. Through its 4 As, Ge shares corners with 8 Cu and 4 Si. Through its 4 As, Si shares corners with 8 Cu and 4 Ge.", "The formation energy is relative to fcc Cu, diamond Ge, diamond Si and black As (not its usual form).", "No lower state came from starting with parallel or opposed spins."]}, "run_times": {"relaxation_and_ground_state": ["The learned potential PET-MAD, first guess at the structure, which DFT may not use (8 atoms): 10 s on 4 vCPUs (AMD EPYC).", "r²SCAN single point, 7 runs (8 atoms): from 9 s (200 k-points, light settings) to 29 s (600 k-points) on 4 vCPUs (AMD EPYC), summing to 1.8 min.", "r²SCAN single point, 4 runs (16 atoms, spin-polarised, light settings): from 14 s (100 k-points) to 25 s (128 k-points) on 16 vCPUs (AMD EPYC), summing to 85 s.", "r²SCAN relaxation (8 atoms, 245 k-points, 5 steps): 11 s on 16 vCPUs (AMD EPYC).", "r²SCAN single point with band energies (8 atoms, 245 k-points, bands at 193 k-points): 13 s on 16 vCPUs (AMD EPYC).", "Together these used 37 vCPU-minutes."]}}